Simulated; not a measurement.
{"step": "SiH3N(C(CH3)(NCH(CH3)2))(CH(CH3)2)* → SiH2N(C(CH3)(NCH(CH3)2))(CH(CH3)2)* + H*", "face": "CoSi₂(111)", "about": "Part of a network of reactions for the thermal atomic layer deposition of CoSi2 on itself. The slab was cut from the crystal at rev-vdW-DF2's lattice (a = 5.349 Å), and is 10.7 Å thick, with its lowest 50% of atoms held and Si outermost. In rev-vdW-DF2 it had the lowest surface energy of 18 endings of 9 low-index faces that aren't polar, each in its smallest cell, at chemical potentials midway between those of the film's equilibria with its two neighbouring solids. In rev-vdW-DF2's tests of this slab with Cl, CO and an adatom, a finer k-mesh than the energies' moved an energy of adsorption by up to 0.02 eV (1.6%), a wider cell (where the site was the same) by 0.01 eV (1.2%), and more held layers by 0.09 eV (7.5%), where the percentages are of those energies' mean size.", "method": "Plane-wave PAW DFT in our DFT code. rev-vdW-DF2 made the structures and vibrations, from starts that learned potentials proposed, and r²SCAN+rVV10, optB88-vdW and RPBE are single points on those structures. optB88-vdW is close kin to rev-vdW-DF2, so their agreement shows little, and RPBE has no dispersion, so it binds large fragments too weakly. A star marks what is adsorbed. Each fragment is alone in its cell on a clean face, where a film that grows is crowded and rough. Energies are electronic, with no zero-point energy unless they say so. The slab is Co48Si96, with its lowest 72 atoms held, in a cell of 1.49 nm² by 30 Å, with a dipole correction. Its k-mesh is 2×2 shifted for structures and 3×3 shifted for energies, which are extrapolated from a Gaussian smearing of 0.2 eV. Each energy had a search for lower electronic states. rev-vdW-DF2's also tested for a magnet, and the other methods have spin only where it found one. Wavenumbers are with the slab held still, so by the reduced mass the stretch of a bond to one of its atoms is too low, by up to about half where that atom is much the lighter. Reactants and products are each at their lowest found, and apart, from runs that aren't among those timed here. For a metal complex that any cycle doses, a whole silane, H2, O2, O3 and N2O, that is only among the forms in which it lands from the gas. Free molecules and solids were relaxed in rev-vdW-DF2 too, in cells and meshes of their own, and each method has one cutoff for them and the slab. Atoms count as bonded within 1.22 times the sum of their covalent radii plus 0.1 Å, and hollows of different stacking aren't told apart.", "search": "The learned potential PET-MAD began 18 scans and 40 guesses with the bonds half made, and refined the lowest, which it also tried at 24 other places. Another learned potential climbed from 32 copies of the lowest tops. DFT tried 2 of the lowest paths, and a lower one may exist. Moves between sites and conformers are taken to be faster than the step. One calculator jumped between all these structures, which is the likely cause of any warning on its trajectory's energy.", "known_errors": ["Against 15 barriers of small molecules on Ru, Rh, Ir and NiAl, derived from measurements (three are those of functionals that match molecular beams, one of them RPBE), the mean absolute error was 0.41 eV (46% of the mean size) in rev-vdW-DF2, 0.50 (55%) in r²SCAN+rVV10, 0.35 (39%) in optB88-vdW and 0.16 (18%) in RPBE. On average rev-vdW-DF2 put the 7 from the gas 0.56 eV (77%) too low, the 5 splittings on the surface 0.29 eV (31%) too low and the 3 recombinations 0.28 eV (22%) too high. In rev-vdW-DF2, 29 differences between them of over 0.2 eV (0.87 on average) were 58% off, and 86% had the right sign. So rev-vdW-DF2 missed our pass mark (0.2 eV and 25%, with differences under 50% off and 85% right in sign). RPBE met it. Trends between faces are barely tested. No measured case had a halogen, a precursor or a large ligand, or was on Mo or a silicide.", "A random 162 steps were searched again on PET-MAD alone, about three times as hard and from another seed. In rev-vdW-DF2 its top was over 0.1 eV lower (about 14% of a typical barrier) in 24, and that much higher in 11. Only 10 of the lower ones were converged saddles that lead to the products, and those were at most 0.5 eV lower.", "As a test of the program alone, VASP made r²SCAN+rVV10 single points on the same structures for 1099 steps of smaller fragments without spin. Its barriers differed from our DFT code's by a mean 0.004 eV (0.6% of their mean size), and by at most 0.03."], "outcome": "The top is a saddle that was converged on DFT's forces, with a negative curvature along its mode. DFT relaxations from its two sides gave the structures before and after it. Those could stop at 0.05 eV/Å, so either may be a shelf and no true minimum.", "top_above_the_reactants_eV": {"rev-vdW-DF2": 0.46, "r²SCAN+rVV10": 0.32, "optB88-vdW": 0.59, "RPBE": 0.54, "range": "0.27 eV, 57% of their mean size (0.27 eV without RPBE)"}, "top_above_the_free_molecule_eV": {"rev-vdW-DF2": -0.51, "r²SCAN+rVV10": -0.8, "optB88-vdW": -0.51, "RPBE": 1.43, "range": "2.23 eV, 274% of their mean size (0.29 eV without RPBE)", "signs": "differ, but only by RPBE's"}, "reaction_energy_eV": {"rev-vdW-DF2": -1.47, "r²SCAN+rVV10": -1.77, "optB88-vdW": -1.31, "RPBE": -1.53, "range": "0.46 eV, 30% of their mean size (0.46 eV without RPBE)", "signs": "agree"}, "rates": {"about": "By transition-state theory, at kT/h over the highest in free energy of the top and the two sides, with no tunnelling, diffusion or count of equivalent paths. Where two fragments meet, a constant is per site, and is to be multiplied by both coverages. The adsorbate's atoms vibrate harmonically on a rigid slab, with imaginary modes and those under 50 cm⁻¹ raised to that, which understates the entropy of what is loosely bound.", "°C": [200, 300, 400], "forward": {"rev-vdW-DF2_zero_point_change_to_the_top_eV": -0.07, "rev-vdW-DF2_prefactor_over_the_top_at_300_°C_per_s": "8.0e+11", "log10_rate_constant_per_s": {"rev-vdW-DF2": [7.6, 8.4, 8.9], "r²SCAN+rVV10": [9.2, 9.7, 10.0], "optB88-vdW": [6.3, 7.3, 8.0], "RPBE": [6.9, 7.7, 8.4], "range": [2.9, 2.4, 2.0], "range_without_RPBE": [2.9, 2.4, 2.0]}}, "backward": {"rev-vdW-DF2_zero_point_change_to_the_top_eV": -0.05, "rev-vdW-DF2_prefactor_over_the_top_at_300_°C_per_s": "1.0e+13", "log10_rate_constant_per_s": {"rev-vdW-DF2": [-7.2, -3.6, -1.1], "r²SCAN+rVV10": [-8.7, -4.9, -2.2], "optB88-vdW": [-6.7, -3.2, -0.8], "RPBE": [-8.5, -4.7, -2.1], "range": [2.0, 1.7, 1.4], "range_without_RPBE": [2.0, 1.7, 1.4]}}, "from_the_gas": {"about": "Of an ideal gas that is trapped at every collision, and then either leaves or takes this step, on 15 sites a nm².", "collisions_per_site_and_s_at_10_Pa": [6200.0, 5600.0, 5200.0], "log10_chance_per_collision": {"rev-vdW-DF2": [-1.9, -2.7, -3.3], "r²SCAN+rVV10": [0.0, -0.4, -1.2], "optB88-vdW": [-1.9, -2.8, -3.3], "RPBE": [-22.6, -19.9, -17.9], "range": [22.6, 19.5, 16.7], "range_without_RPBE": [1.9, 2.4, 2.1]}}}, "in_rev-vdW-DF2": {"apart": {"SiH3N(C(CH3)(NCH(CH3)2))(CH(CH3)2)*": "N to 1 Si", "SiH2N(C(CH3)(NCH(CH3)2))(CH(CH3)2)*": "N to 1 Si; Si to 1 Co and 2 Si", "H*": "H to 1 Co and 1 Si"}, "along_the_path": {"before": {"eV_against_the_top_on_the_structures_mesh": -0.48, "parting_Si18–H20_Å": 1.48, "bonded": "N to 1 Si"}, "top": {"eV_against_the_top_on_the_structures_mesh": 0.0, "parting_Si18–H20_Å": 1.66, "bonded": "N to 1 Si; Si to 1 Si; H to 1 Si"}, "after": {"eV_against_the_top_on_the_structures_mesh": -1.8, "parting_Si18–H20_Å": 3.28, "bonded": "N to 1 Si; Si to 1 Co and 2 Si; H to 1 Co and 1 Si"}}, "at_the_top": {"bonds_to_the_slab_Å": {"N6–Si(s)": [1.89], "Si18–Si(s)": [2.6], "H20–Si(s)": [1.67]}, "own_bonds_Å": {"C1–C5": 1.5, "C5–N6": 1.35, "N6–C7": 1.5, "C7–C9": 1.53, "C7–C13": 1.53, "C5–N17": 1.34, "N17–Si18": 1.82, "Si18–H19": 1.51, "Si18–H20": 1.66, "Si18–H21": 1.49, "N17–C22": 1.5, "C22–C24": 1.53, "C22–C28": 1.53}, "bader_charge_e": -0.44, "bader_charges_e": {"C1": 0.02, "C5": 0.99, "N6": -1.36, "C7": 0.32, "C9": 0.02, "C13": 0.02, "N17": -1.4, "Si18": 2.43, "C22": 0.32, "C24": -0.01, "C28": 0.03}, "work_function_eV": {"clean": 5.15, "with_it": 3.78}, "largest_move_of_a_slab_atom_Å": 0.19, "wavenumbers_cm-1": "237i 50 52 65 81 83 101 114 137 158 180 195 202 212 237 254 268 283 312 338 354 373 387 407 430 454 480 509 538 559 630 693 752 785 852 866 893 902 908 922 924 933 980 1009 1027 1092 1107 1111 1118 1132 1151 1158 1277 1285 1302 1328 1343 1347 1354 1363 1367 1385 1401 1412 1422 1426 1430 1432 1438 1441 1449 1454 1457 1467 2028 2123 2916 2930 2932 2940 2944 2955 2960 2994 3006 3009 3015 3017 3021 3022 3031 3043 3066", "structure_Å": "C1 0.00 0.00 3.45; H2 -0.35 0.11 4.49; H3 0.95 -0.55 3.48; H4 -0.73 -0.60 2.90; C5 0.18 1.33 2.76; N6 -0.81 1.86 2.02; C7 -2.20 2.00 2.56; H8 -2.80 2.27 1.68; C9 -2.87 0.78 3.19; H10 -3.95 1.01 3.28; H11 -2.50 0.55 4.20; H12 -2.79 -0.12 2.56; C13 -2.22 3.19 3.52; H14 -1.85 4.10 3.02; H15 -1.61 3.00 4.41; H16 -3.25 3.39 3.85; N17 1.36 1.96 2.83; Si18 1.51 3.66 2.19; H19 1.95 4.30 3.49; H20 2.88 4.35 1.58; H21 0.24 4.34 1.82; C22 2.55 1.36 3.51; H23 2.61 0.31 3.18; C24 3.85 2.04 3.07; H25 4.70 1.44 3.42; H26 3.93 2.09 1.97; H27 3.95 3.05 3.49; C28 2.41 1.44 5.03; H29 1.52 0.92 5.40; H30 2.35 2.49 5.35; H31 3.29 0.99 5.51; Si(s) -0.65 2.27 0.18; Si(s) 2.64 4.22 -0.07"}}, "notes": ["SiH3N(C(CH3)(NCH(CH3)2))(CH(CH3)2)* is taken as it lands from the gas, with no full bond from its Si to the slab. A form with one may be much lower, and may be the one in which it lands on another face.", "Whatever has over nine atoms other than H is in a wider cell than the rest. Each energy is taken against its own cell's clean slab.", "In RPBE the reactant lies above the free molecule at this structure, so that method's rates here mean little."], "run_times": ["a search for a fragment's poses with the learned potential PET-MAD (175 atoms): 2,412 s on 16 vCPUs (Intel Xeon).", "a search for a step's saddles with the learned potential PET-MAD (175 atoms): 2,751 s on 16 vCPUs (AMD EPYC).", "rev-vdW-DF2 search for a saddle and its ends in our DFT code, with the learned potential PET-MAD choosing the steps (175 atoms): 1,897 s on 16 vCPUs (AMD EPYC).", "rev-vdW-DF2 relaxation of a slab in our DFT code (144 atoms): 66 s on 16 vCPUs (AMD EPYC).", "rev-vdW-DF2 single point on a slab in our DFT code, with a search for lower electronic states, 3 runs (144 to 175 atoms): 41 to 1,286 s each on 16 vCPUs (AMD EPYC, Intel Xeon).", "r²SCAN+rVV10 single point on a slab in our DFT code, with a search for lower electronic states, 2 runs (144 to 175 atoms): 256 to 306 s each on 16 vCPUs (AMD EPYC).", "optB88-vdW single point on a slab in our DFT code, with a search for lower electronic states, 2 runs (144 to 175 atoms): 76 to 544 s each on 16 vCPUs (AMD EPYC, Intel Xeon).", "RPBE single point on a slab in our DFT code, with a search for lower electronic states, 2 runs (144 to 175 atoms): 65 to 142 s each on 16 vCPUs (AMD EPYC).", "searches for saddles and their ends with a learned potential, and not DFT (175 atoms): 30 s on one shared H100.", "rev-vdW-DF2 force constants of an adsorbate by finite differences in our DFT code, 6 runs (175 atoms): 745 to 2,090 s each on 16 vCPUs (AMD EPYC, Intel Xeon)."]}